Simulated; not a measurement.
{"formula": "BaPaPO2", "space_group": "P4mm", "property": "spin–orbit splittings at the band edges", "method": {"name": "r²SCAN with spin–orbit coupling", "program": "dft", "known_error": "In our tests on 11 semiconductors with no atom heavier than tellurium, r²SCAN's split-off energies were typically 5% under the measured ones (in Carrier and Wei, arXiv:cond-mat/0403409), while its gaps are usually too narrow, and its spin splittings have had only one test against measurement (Sakano et al., arXiv:1205.3005)."}, "notes": ["The bands, and so the gap, were made self-consistent with spin–orbit coupling, with no atom moved.", "Coordinates of k are in the reciprocal axes of the conventional cell.", "The remaining notes are on the crystal's structure and ground state.", "Few compounds of Pa have been made, so a missing competing phase is likelier than usual.", "Where empty 5f levels set the gap, that in r²SCAN can be far narrower than a hybrid functional's, and we haven't tested it against measurement.", "With spin–orbit coupling a gap in r²SCAN is usually too narrow, so it needn't be nearer the real one than the gap without."], "caution": "Some of these results are doubtful; see the notes after them.", "structure": {"cell": {"a": 4.386, "c": 5.601}, "sites": [["Ba", "1a", 0, 0, 0], ["Pa", "1b", 0.5, 0.5, 0.4008], ["P", "1b", 0.5, 0.5, 0.8847], ["O", "2c", 0.5, 0, 0.3527]], "relaxed_in": "r²SCAN", "starting_structure": "a calculated one from the Alexandria database"}, "values": {"r²SCAN_gap_without_the_coupling_eV": 1.22, "r²SCAN_gap_with_the_coupling_eV": 0.88, "valence_top_at": "Γ", "conduction_bottom_at": "near k = (0.5, 0.29, 0.5)", "valence_spin_splitting_meV": 0, "valence_spin_splitting_coefficient_α_eV_Å": 0.07, "conduction_spin_splitting_meV": 150}, "ground_state": {"method": "r²SCAN", "program": "dft", "energy_above_hull_meV_per_atom": 39, "magnetic_order": "none"}, "notes_on_the_results": {"notes": ["r²SCAN's gap with the coupling, 0.88 eV, is well under HSE06's with spin–orbit coupling, 1.58, which can make the spin splittings many times too large.", "Without the coupling, the valence edge at Γ has three levels within 594 meV. With it, the second pair of levels there lies 163 meV lower than the first, and the third 812 meV lower. The closest fit to one threefold level has a split-off energy of 432 meV. That doesn't count as a value, since levels so far apart may be unrelated, and fit by chance.", "Without the coupling, the conduction edge at A has three levels within 195 meV. With it, the second pair of levels there lies 251 meV higher than the first, and the third 363 meV higher. The closest fit to one threefold level has a split-off energy of 254 meV. That doesn't count as a value, since they may be unrelated f levels of Pa.", "Spins at the valence edge: the band's two branches lie within 1 meV of each other. Near Γ they part by 2αk, with a linear coefficient α of 0.07 eV Å across [0 0 1] and next to nothing along it. The two branches carry next to no spin.", "Spins at the conduction edge: the next level's spin isn't opposed to the edge's. The edge and the nearest level with an opposed spin lie 146 meV apart. The edge is a valley away from the k-points at which time reversal makes them meet, so it has no linear coefficient. Of such points the band comes nearest to the edge at A, 8.2 meV higher, near which its branches part by 2αk, with α of 0.09 eV Å across [0 0 1] and next to nothing along it."]}, "run_times": {"this_property": ["r²SCAN+SOC single point with band energies (5 atoms, 96 k-points, with a search for the band edges over many further k-points): 6 s on 16 vCPUs (AMD EPYC)."]}}